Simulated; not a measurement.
{"formula": "Mn6Ga2C", "space_group": "P4/mmm", "property": "plasma frequency and Fermi velocity", "method": {"name": "r²SCAN", "program": "The DFT code and BoltzTraP2 26.3.1", "known_error": "In our tests on 28 metals, its plasma frequencies missed the measured ones by 13% in the median and were mostly too high, most of all in the magnets Fe and FeSn, at 1.7 and 2.6 times the measured."}, "notes": ["BoltzTraP2 interpolated the bands from 405 irreducible k-points. The sums over the Fermi surface are at 300 K, without spin–orbit coupling. The plasma frequency is Drude's, unscreened. All electrons are taken to have one mean free path λ, which isn't calculated. Correlations that make electrons heavier are left out.", "These are the figures of the magnetic order that is given, and can change much with that order.", "The remaining notes are on the crystal's structure and ground state.", "r²SCAN can give a metal moments that are too large, or that the real one lacks, and can choose the wrong order.", "r²SCAN's large moments on Mn made several metals' volumes over 5% too large in our tests."], "values": {"plasma_frequency_eV": 3.42, "rms_fermi_velocity_1e5_m_per_s": 3.43, "resistivity_times_mean_free_path_1e-16_ohm_m2": 16.5, "lowest_plasma_frequency_eV": 3.21, "highest_plasma_frequency_eV": 3.52, "resistivity_times_mean_free_path_along_best_axis_1e-16_ohm_m2": 15.8, "resistivity_times_mean_free_path_along_worst_axis_1e-16_ohm_m2": 17.9, "spin_polarisation_of_current_percent": 55}, "structure": {"cell": {"a": 3.966, "c": 7.592}, "sites": [["Mn", "2e", 0, 0.5, 0.5], ["Mn", "2f", 0, 0.5, 0], ["Mn", "2g", 0, 0, 0.2581], ["Ga", "2h", 0.5, 0.5, 0.248], ["C", "1a", 0, 0, 0]], "relaxed_in": "r²SCAN", "starting_structure": "a calculated one, made by putting other elements into a structure from the Materials Project or the Crystallography Open Database and relaxing it with the learned potential PET-OMat"}, "ground_state": {"method": "r²SCAN", "program": "dft", "energy_above_hull_meV_per_atom": 1, "magnetic_order": "ferrimagnetic"}, "notes_on_the_results": {"notes": ["The plasma frequency is 3.52 eV in the ab plane and 3.21 along c, with a root mean square of 3.42.", "The resistivity times λ is 15.8 × 10⁻¹⁶ Ω m² in the ab plane and 17.9 along c, with a harmonic mean of 16.5.", "The mean plasma frequency is 3.01 eV for the majority spin and 1.63 eV for the minority spin, which add in squares. In these sums the two spins have 0.22 and 0.29 states per eV and atom, with root-mean-square velocities of 4.61 and 2.16 × 10⁵ m/s. With one relaxation time, the current's spin polarisation is 55%, in favour of the majority spin."]}, "run_times": {"this_property": ["r²SCAN single point with band energies, 5 runs (9 atoms, 810 k-points, spin-polarised): from 14 s (bands at 72 k-points) to 31 s (bands at 320 k-points) on 16 vCPUs (AMD EPYC), summing to 99 s.", "BoltzTraP2, band interpolation and Boltzmann transport, 3 runs (9 atoms, 11 bands): from 9 s (72 irreducible k-points) to 10 s (405 irreducible k-points) on 4 vCPUs (AMD EPYC), summing to 28 s.", "Together these used 28 vCPU-minutes."]}}